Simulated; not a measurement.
{"formula": "FeSn2(CN)6", "space_group": "P-3", "property": "electric field gradients and quadrupole couplings", "method": {"name": "r²SCAN+rVV10", "program": "dft", "known_error": "In our tests on 74 crystals, 83 quadrupole couplings of various elements lay typically 10% from the measured ones, and within 25% four times in five, though small ones can be far off."}, "notes": ["The gradients are for atoms at rest. Vzz is the tensor's principal value of largest size. A coupling is the size of eQVzz/h, for the isotope's tabulated quadrupole moment Q (Stone, IAEA, INDC(NDS)-0833, 2021).", "Spin–orbit coupling is left out, which can move the gradients at and beside Sn. In our tests it moved some heavy elements' by next to nothing, and Bi's in Bi₂Se₃ by over half.", "The remaining notes are on the crystal's structure and ground state.", "The gap in r²SCAN+rVV10 is typically 20 to 30% too narrow, by our tests."], "values": {"sites": {"Fe": {"Vzz_1e21_V_per_m2": -0.78, "asymmetry": 0.0}, "Sn": {"Vzz_1e21_V_per_m2": -24.0, "asymmetry": 0.0}, "C": {"Vzz_1e21_V_per_m2": -6.35, "asymmetry": 0.1}, "N": {"Vzz_1e21_V_per_m2": -3.71, "asymmetry": 0.17, "Vzz_axis": "towards a neighbouring C", "isotope": "14N", "quadrupole_coupling_size_MHz": 1.83, "highest_NQR_line_MHz": 1.45}}}, "structure": {"cell": {"a": 7.132, "c": 5.217}, "sites": [["Fe", "1a", 0, 0, 0], ["Sn", "2d", "1/3", "2/3", 0.4143], ["C", "6g", 0.0775, 0.2459, 0.8002], ["N", "6g", 0.1217, 0.4038, 0.6859]], "relaxed_in": "r²SCAN+rVV10", "starting_structure": "a calculated one from the Materials Project"}, "ground_state": {"method": "r²SCAN+rVV10", "program": "dft", "energy_above_hull_meV_per_atom": 249, "magnetic_order": "none"}, "notes_on_the_results": {"notes": ["By Löwdin's projections, N's p orbital along the axis of Vzz holds 1.39 electrons, and the two across it 1.27 each on average. These counts move charge from anions to cations, so they compare only between sites with like neighbours, and to about 0.03 electron. In our tests an imbalance of under 0.2 electron followed the gradient poorly."]}, "run_times": {"this_property": ["r²SCAN+rVV10 single point with electric field gradients (15 atoms, 162 k-points): 6 s on 16 vCPUs (AMD EPYC).", "r²SCAN+rVV10 single point (15 atoms, 162 k-points): 9 s on 16 vCPUs (AMD EPYC).", "Together these used 4.0 vCPU-minutes."]}}